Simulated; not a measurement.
{"formula": "Ca2Au6Si3", "space_group": "P-62m", "property": "Mössbauer parameters", "of": {"nucleus": "197Au"}, "method": {"name": "r²SCAN", "program": "dft", "known_error": "Those of linear gold(I) were 11 to 38% too small, and those of square-planar gold(III) up to 1.9 mm/s off, most of all where the measured one is near zero."}, "notes": ["Spin–orbit coupling is left out, which can move the gradients at and beside Au. In our tests it moved some heavy elements' by next to nothing, and Bi's in Bi₂Se₃ by over half.", "The line was fitted to shifts from −1.47 to +2.45 mm/s, so one outside that range may be further off."], "caution": "Some of these results are doubtful; see the notes after them.", "structure": {"cell": {"a": 7.57, "c": 4.368}, "sites": [["Ca", "2c", "1/3", "2/3", 0], ["Au", "3f", 0.2169, 0, 0], ["Au", "3g", 0.6752, 0, 0.5], ["Si", "3g", 0.3567, 0, 0.5]], "relaxed_in": "r²SCAN", "starting_structure": "a calculated one from the Alexandria database"}, "values": {"sites": {"Au1": {"isomer_shift_mm_per_s": null, "quadrupole_splitting_mm_per_s": 1.4, "Vzz_1e21_V_per_m2": 12.1, "asymmetry": 0.75, "Vzz_axis": "at right angles to c"}, "Au2": {"isomer_shift_mm_per_s": null, "quadrupole_splitting_mm_per_s": 1.95, "Vzz_1e21_V_per_m2": 17.7, "asymmetry": 0.49, "Vzz_axis": "along c"}}}, "ground_state": {"method": "r²SCAN", "program": "dft", "energy_above_hull_meV_per_atom": 0, "magnetic_order": "none"}, "notes_on_the_results": {"notes": ["The parameters are for atoms at rest. Velocities are for the γ ray of 77.3 keV. The splitting has the sign of eQVzz, for the ground level's tabulated quadrupole moment Q of +547 mb (Stone, IAEA, INDC(NDS)-0833, 2021). A site's number counts its element's sites in the structure's order.", "At Au1 the isomer shift comes out as +3.75 mm/s.", "At Au1, a coarser mesh of k-points changes the quadrupole splitting by 0.13 mm/s.", "At Au2 the isomer shift comes out as +3.26 mm/s.", "By Löwdin's projections in the DFT code, Au1's d orbitals hold 9.63 electrons, and dxy + dx²−y² − (dxz + dyz)/2 − dz² is −0.09, with z along the axis of Vzz; Au2's d orbitals hold 9.61 electrons, and dxy + dx²−y² − (dxz + dyz)/2 − dz² is −0.10, with z along the axis of Vzz. These counts move charge from anions to cations, so they compare only between sites with like neighbours, and to about 0.03 electron. A positive imbalance makes Vzz more positive, but uneven p orbitals, which aren't counted, often outweigh it.", "The isomer shift is against a source in Pt, from the density at the nucleus by a straight line that is fitted to the measured shifts of 12 sites. It misses those by nearly a fifth of their range, so the shift isn't given as a value."]}, "run_times": {"this_property": ["r²SCAN single point with electric field gradients (11 atoms, 1,215 k-points): 85 s on 4 vCPUs (Intel Xeon).", "r²SCAN single point with electric field gradients on a coarser k-mesh as a check (11 atoms, 539 k-points): 28 s on 4 vCPUs (Intel Xeon).", "r²SCAN single point (11 atoms, 539 k-points): 36 s on 4 vCPUs (AMD EPYC).", "Together these used 9.9 vCPU-minutes."]}}